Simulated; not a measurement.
{"formula": "AgSnF5", "space_group": "C2/c", "property": "electronic permittivity and Born charges", "method": {"name": "HSE06 perturbation theory, with the ions held, on the structure from r²SCAN", "program": "dft", "known_error": "In our tests of HSE06 on 19 crystals without moments, the electronic permittivity was typically 2% from the measured one, and at worst 35% too low."}, "notes": ["The indices and the reflectance, at normal incidence, hold well below the gap and above the vibrations, and the polarisability is by Clausius and Mossotti's relation. A single permittivity is a mean over directions, and the single index and the reflectance follow from the mean electronic permittivity. The principal indices are listed lowest first, and the birefringence is their spread.", "Tensors have x along a and y in the plane of a and b, and a Born tensor is that of the atom at its site's listed position, with a row for each direction of the field. An element's sites are numbered in the structure's order.", "The structure's stability wasn't tested in HSE06.", "The values leave out spin–orbit coupling.", "The remaining notes are on the crystal's structure and ground state.", "r²SCAN puts Cu's and Ag's filled d levels too high, so such a compound's gap is typically 1 to 2 eV too narrow, and can close."], "caution": "The crystal's structure or ground state is in some doubt; see the notes after the results.", "structure": {"cell": {"a": 9.196, "b": 6.722, "c": 8.168, "beta": 113.82}, "sites": [["Ag", "4e", 0, 0.5148, 0.25], ["Sn", "4a", 0, 0, 0], ["F", "4e", 0, 0.9694, 0.25], ["F", "8f", 0.0455, 0.2842, 0.503], ["F", "8f", 0.2248, 0.0607, 0.1089]], "relaxed_in": "r²SCAN", "starting_structure": "a calculated one from the Open Quantum Materials Database"}, "values": {"electronic_permittivity": 2.19, "refractive_index": 1.48, "principal_refractive_indices": [1.468, 1.475, 1.501], "birefringence": 0.033, "reflectance_below_the_gap": 0.038, "electronic_polarisability_Å3_per_formula_unit": 7.85, "electronic_permittivity_tensor": [[2.22, 0, 0.05], [0, 2.18, 0], [0.05, 0, 2.18]], "born_charges_e": [{"site": "Ag", "mean": 1.35, "tensor": [[1.42, 0, 0.05], [0, 1.2, 0], [0.05, 0, 1.44]]}, {"site": "Sn", "mean": 3.88, "tensor": [[3.71, 0.16, -0.18], [-0.05, 3.85, -0.11], [-0.19, -0.05, 4.08]]}, {"site": "F1", "mean": -1.22, "tensor": [[-0.88, 0, 0.61], [0, -0.78, 0], [0.61, 0, -2.0]]}, {"site": "F2", "mean": -1.03, "tensor": [[-0.74, -0.1, 0.12], [-0.08, -1.43, 0.03], [0.11, 0.04, -0.93]]}, {"site": "F3", "mean": -0.97, "tensor": [[-1.39, -0.1, -0.36], [-0.05, -0.7, -0.03], [-0.35, -0.05, -0.83]]}]}, "ground_state": {"method": "r²SCAN", "program": "dft", "energy_above_hull_meV_per_atom": 2, "magnetic_order": "none"}, "notes_on_the_results": {"notes": ["The remaining notes are on the crystal's structure and ground state.", "The crystal's relaxation moved far from the starting structure."]}, "run_times": {"this_property": ["HSE06 single point (14 atoms, 18 k-points): 14 s on 16 vCPUs (Intel Xeon).", "HSE06 DFPT permittivity and Born charges with their ground state (14 atoms, 18 k-points, further k-points of its own for the field's response): 1.8 min on 16 vCPUs (Intel Xeon).", "Together these used 33 vCPU-minutes."]}}